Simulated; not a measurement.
{"formula": "RbAgBiCl6", "space_group": "C2", "property": "refractive index and optical absorption", "method": {"name": "r²SCAN+rVV10 by independent particles, moved to HSE06's gap, without excitons, local fields, phonons or spin–orbit coupling", "program": "dft", "known_error": "We have no test on magnets, and in our tests on 54 other crystals with direct gaps over 1.2 eV, it missed the refractive index measured below the gap by 3% on average."}, "notes": ["The onsets share the error of HSE06's gap. We have no test on such magnets, and in our tests on 44 magnetic insulators of 3d metals HSE06 missed the measured gap by 0.7 eV on average.", "The remaining notes are on the crystal's structure and ground state.", "Without a U, the gap in r²SCAN+rVV10 of a compound with moments on an open d shell can be several times too narrow.", "r²SCAN+rVV10 can choose the wrong magnetic order, or give one to a crystal that really has none."], "caution": "Some of these results are doubtful; see the notes after them.", "values": {"refractive_index_at_long_wavelengths": 1.91, "electronic_permittivity": 3.65, "refractive_index_at_589_nm": 1.98, "refractive_index_at_589_nm_by_polarisation": {"at 34° from a": 1.7, "at 38° from c": 2.05, "along b": 2.15}, "birefringence_at_long_wavelengths": 0.175, "birefringence_at_589_nm": 0.455, "abbe_number": null, "onset_of_direct_absorption_at_1_per_μm_eV": 1.64, "onset_above_band_gap_eV": 0.1, "onset_of_direct_absorption_at_10_per_μm_eV": 2.62, "direct_absorption_at_589_nm_per_μm": 0.99, "efficiency_of_an_ideal_solar_cell_0.5_μm_thick_by_direct_absorption_percent": 17.5}, "structure": {"cell": {"a": 7.15, "b": 11.685, "c": 6.902, "beta": 93.79}, "sites": [["Rb", "2a", 0, 0, 0], ["Ag", "2b", 0, 0.3215, 0.5], ["Bi", "2b", 0, 0.6617, 0.5], ["Cl", "4c", 0.1187, 0.4707, 0.7277], ["Cl", "4c", 0.1781, 0.7988, 0.7471], ["Cl", "4c", 0.1781, 0.1742, 0.696]], "relaxed_in": "r²SCAN+rVV10", "starting_structure": "a calculated one from the Alexandria database"}, "ground_state": {"method": "r²SCAN+rVV10", "program": "dft", "energy_above_hull_meV_per_atom": 66, "magnetic_order": "antiferromagnetic", "kind_of_order_is_decided_in_this_method": false}, "notes_on_the_results": {"notes": ["Every transition is moved up by 0.88 eV, which makes the least direct gap 1.64 eV, as in HSE06. The band gap in HSE06 is 1.54 eV, and without phonons nothing is absorbed between the two.", "The transition across r²SCAN+rVV10's least direct gap is forbidden or nearly so: its Kane energy 2|p|²/m is under 0.01 eV. No transition at that point up to 3.0 eV higher has a mean Kane energy of 1 eV.", "Up to 9 eV, the mean ε₂, smoothed by 0.1 eV, has 6 peaks, of which the lowest in energy and the most prominent are 0.48 at 1.9 eV, 2.7 at 3.8 eV, 4.4 at 5.7 eV and 4.8 at 6.9 eV.", "Light of 589 nm lies above the direct gap, so the index there is the real part of a complex one, which we haven't tested and which can change fast with the wavelength. The mean index rises by 0.3066 from 656 to 486 nm, for an Abbe number of 3.2, which doesn't count, since the crystal absorbs at or near those wavelengths.", "Sunlight (AM1.5G) offers 27.7 mA/cm² above the band gap of 1.54 eV, of which a film 500 nm thick on a mirror, with no reflection at its front, absorbs 15.5 by direct transitions. With only the radiative loss of a perfect absorber with that gap, a film's efficiency would be 17.5%. That is as uncertain as the absorption near the edge.", "The shift exceeds the gap that it corrects, so the strength of the absorption near the edge is uncertain. Where that absorption is strong, the index is uncertain too, even at long wavelengths. In a magnet one shift for all transitions is crude, and those within an ion's own shell, which colour many such crystals, are missing. If p, d or f levels of Bi form a band edge, spin–orbit coupling mixes them, which can brighten a weak or forbidden transition, though not one that parity forbids.", "The remaining notes are on the crystal's structure and ground state.", "The magnetic order is undecided, since the lowest states are too close to rank with confidence.", "The gap depends on the order: in r²SCAN+rVV10 and on the same k-points, another state, with a net moment of 1.0 μB per formula unit, has a gap that is 0.11 eV narrower."]}, "run_times": {"this_property": ["HSE06 single point with band energies (18 atoms, 18 k-points, bands at 5 k-points, spin-polarised): 83 s on 32 vCPUs (Intel Xeon).", "r²SCAN+rVV10 single point with independent-particle optics (18 atoms, 80 k-points, 20-point k-mesh for the optics, 185 bands, k·p interpolation between the k-points, spin-polarised): 83 s on 16 vCPUs (Intel Xeon).", "r²SCAN+rVV10 single point with independent-particle optics (18 atoms, 80 k-points, 1 k-point for the optics, 30 empty bands, spin-polarised): 87 s on 16 vCPUs (Intel Xeon).", "Together these used 90 vCPU-minutes."]}}